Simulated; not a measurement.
{"formula": "Ca4VF10", "space_group": "C2/m", "property": "altermagnetism and spin splitting", "method": {"name": "r²SCAN+U (U = 1 eV on V)", "program": "dft", "known_error": "Its classing of a given order agreed with a second analysis for all 137 antiferromagnets in our tests, so it is as sure as the calculated order and structure."}, "notes": ["The remaining notes are on the crystal's structure and ground state.", "In our tests on five chlorides and bromides, the gap in r²SCAN with a U was up to 1.5 eV too narrow. We have tested no fluoride, whose gap may be several eV too narrow.", "r²SCAN+U can choose the wrong magnetic order, or give one to a crystal that really has none."], "values": {"is_altermagnet": false, "largest_spin_moment_within_a_sphere_μB": 2.36}, "structure": {"cell": {"a": 6.841, "b": 3.722, "c": 15.459, "beta": 96.68}, "sites": [["Ca", "4i", 0.1969, 0, 0.6026], ["Ca", "4i", 0.409, 0, 0.1918], ["V", "2a", 0, 0, 0], ["F", "4i", 0.0643, 0, 0.1391], ["F", "4i", 0.1487, 0, 0.4491], ["F", "4i", 0.2453, 0, 0.7565], ["F", "4i", 0.3619, 0, 0.0425], ["F", "4i", 0.4575, 0, 0.3458]], "relaxed_in": "r²SCAN+U (U = 1 eV on V)", "starting_structure": "a calculated one from the Alexandria database"}, "ground_state": {"method": "r²SCAN+U", "program": "dft", "energy_above_hull_meV_per_atom": 50, "magnetic_order": "antiferromagnetic"}, "notes_on_the_results": {"notes": ["In the calculated order, spins are parallel out to 3.72 Å, and opposed in all of the V–V pairs at 3.89 Å. The real crystal's pattern can be another.", "It isn't an altermagnet, since a translation takes one spin's atoms to the other's, which makes the two spins' bands the same at every k-point. None of the orders that were searched is one.", "The remaining notes are on the crystal's structure and ground state.", "The crystal's relaxation began in space group R-3m with 15 atoms in the primitive cell, and didn't keep that symmetry."]}}